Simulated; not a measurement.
{"formula": "BiScUO6", "space_group": "P-31c", "property": "core-level shift in X-ray photoemission", "of": {"line": "Sc 2p", "reference": "scandium, in space group 194"}, "method": {"name": "r²SCAN without spin–orbit coupling, with a core electron taken out of one atom in a supercell of 54 atoms, and the valence electrons relaxed (ΔSCF). Our own script subtracts the reference crystal's result", "program": "VASP 6.6.1, with our DFT code and pydefect 0.10.1 for a charged supercell's images", "known_error": "In our tests on 16 lines of oxides with a gap, 11 shifts were 0.4 to 1.5 eV above the measured ones, by 1.1 on average, and the others, which were Ti's and those of the narrow-gap Bi₂O₂Se, were up to 0.8 below them."}, "notes": ["The hole leaves the supercell charged. The screening part includes a correction of +0.40 eV for its periodic images, with the electrons' permittivity of 5.1 to 5.7 that our DFT code gives in r²SCAN.", "Counted from the valence band's top, as the known error's measurements of such crystals are too, a shift tells as much of that top as of the atom's charge. Counted from the Fermi level, as most spectra are, the line would lie higher by up to that top's real distance from the conduction band. The top is r²SCAN's, whose error differs between kinds of state, so a small shift between two crystals with unlike tops may be the functional's.", "The f states of U are treated as ordinary bands, without spin–orbit coupling or a correction for their correlation. If they lie at the valence band's top, the energy, which is counted from there, is less sure than usual.", "A positive shift is a higher binding energy than the reference's. The initial-state part is from the level's depth in the ground state, and the screening part is positive where the hole is screened less well than in the reference. Satellites, vibrations and surfaces are left out.", "The level's depth is from the crystal's own cell, and the screening part from two runs of the supercell with the same settings, with the hole and without. There the hole's atom is a species of its own, and the others may have softer PAW files.", "The reference was calculated at its measured structure.", "The remaining notes are on the crystal's structure and ground state.", "Where empty 5f levels set the gap, that in r²SCAN can be far narrower than a hybrid functional's, and we haven't tested it against measurement.", "With spin–orbit coupling a gap in r²SCAN is usually too narrow, so it needn't be nearer the real one than the gap without."], "values": {"binding_energy_from_the_valence_band_top_eV": 398.91, "binding_energy_shift_eV": 0.61, "initial_state_part_eV": -1.76, "screening_part_eV": 2.37, "counted_from": "the valence band's top", "reference_counted_from": "the Fermi level"}, "structure": {"cell": {"a": 5.587, "c": 9.634}, "sites": [["Bi", "2b", 0, 0, 0], ["Sc", "2c", "1/3", "2/3", 0.25], ["U", "2d", "2/3", "1/3", 0.25], ["O", "12i", 0.0039, 0.3583, 0.6384]], "relaxed_in": "r²SCAN", "starting_structure": "a calculated one from the Alexandria database"}, "ground_state": {"method": "r²SCAN", "program": "our DFT code", "energy_above_hull_meV_per_atom": 57, "magnetic_order": "none"}, "run_times": {"this_property": ["Our DFT code, r²SCAN DFPT permittivity and Born charges with their ground state (18 atoms, 75 k-points, 144-point k-mesh for the field's response in a reduced basis): 3.8 min on 16 vCPUs (Intel Xeon).", "pydefect, image-charge correction: 1 s on 4 vCPUs (AMD EPYC).", "Its runs, timed or not, include those on its reference."]}}